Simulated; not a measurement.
{"material": "Hf0.5Zr0.5O2 with Ba on 6.25% of the cation sites and Nb on 12.5% of the cation sites, stress-free", "wanted": "its permittivity, stiffness and piezoelectric constants", "series": ["Hf0.5Zr0.5O2 with 2 X on cation sites and 4 Nb on cation sites, in a cell of 32 formula units, stress-free: the element X changes", "Hf0.5Zr0.5O2 with n Ba on cation sites and 2n Nb on cation sites, in a cell of 32 formula units, stress-free: the number n changes", "Fluorite oxides with 2 Ba on cation sites and 4 Nb on cation sites, in a cell of 32 formula units, stress-free: the host changes"], "method": "Plane-wave PAW DFT in our DFT code, at 0 K, in a neutral periodic cell of 32 formula units, Hf13Zr13Nb4Ba2O64, with a smooth cutoff centred at 570 eV (510 in HSE06). Structures were searched with the learned potential PET-MAD, and relaxed on the forces of r²SCAN+rVV10. The cations are in one fixed quasi-random arrangement. The search for the tetragonal phase leans against forms in which Hf and Zr lose their eighth bond, so such a form can lie lower. The cell's edges are relaxed and its angles held, but for the monoclinic one. Values in r²SCAN, PBEsol, LDA and HSE06 are each relaxed again in that functional, on its own lattice. Gaps are between the last filled and the first empty level on four k-points that include Γ, after a search for lower electronic states. Optical permittivities and Born charges are by perturbation theory, on k-points that our DFT code refines. The ions' harmonic response, the stiffness and the Berry phases are by finite differences on the k-point (¼, ¼, ¼), and in HSE06 on those four points.", "definitions": "Permittivities are relative and at fixed strain, stiffnesses are at fixed field, and piezoelectric constants are the proper ones. All are those of one domain, with no part from moving walls, hopping defects or a change of phase. Axes 1, 2 and 3 are x, y and z, which lie along or near each cell's a, b and c. In the polar phase a is the long axis, and c points along the polarisation as counted from the fluorite structure. The tetragonal phase has a cell like the fluorite's, and its fourfold axis is that of its largest shift, which is usually a. d33f is along c, with the plane across it clamped. A mean is a third of the trace. The effective polar frequency is that at which one vibration with all the Born charges' strength would give the ions' part of the permittivity. The shifts are means along axis 3, for a field or a strain along it, and linearity is tested only there. Coordinations are Hoppe's effective ones.", "known_errors": ["Mean errors of r²SCAN+rVV10 against measurements at room temperature, with marks that were set beforehand: monoclinic and polar fluorites' static permittivity, 17% on 4 values (mark 25%); bulk yttria-stabilised zirconia's static permittivity, 21% on 4 values (mark 20%) and 44% on 1 change with doping, which misses; doped tetragonal and cubic films' static permittivity, 41% on 6 values (mark 25%), which misses; yttria-stabilised zirconia's optical permittivity, 9% on 1 value (mark 10%).", "For HfO2 and its alloys alone, the sizes were off by these amounts: static permittivity −31 to +145% (8 values).", "For ZrO2 and its alloys alone, the sizes were off by these amounts: static permittivity −11 to +27% (6 values); optical permittivity +9% (1 value).", "Laboratories differ by up to about half on these permittivities. Stiffnesses, piezoelectric constants, strained films and uncompensated vacancies weren't checked against measurements.", "Against denser k-meshes, in one or two doped cells, the semilocal permittivities, stiffnesses and e33 moved by 0.2% at most, and the shears' e by under 2%, but the one k-point splits tetragonal HfO2's two equal principal values by up to 6%.", "In 16 polar cells VASP, along our DFT code's patterns of shifts, differed on average by 2.9% in the ions' part of ε33, 3.7% in e33 and 0.6% in C33.", "In 3 doped hafnias, the standard deviation between two or three quasi-random arrangements was 0 to 2% in the monoclinic phase's mean static permittivity, 1 to 5% in the polar one's, 18 to 39% in the tetragonal one's and 7 to 43% in e33.", "In 5 doped zirconias, the standard deviation between two or three quasi-random arrangements was 0 to 1% in the monoclinic phase's mean static permittivity, 1 to 10% in the polar one's, 2 to 7% in the tetragonal one's and 3 to 32% in e33."], "doubts": ["Some of these results are doubtful; see the notes after them."], "phases": {"polar orthorhombic (Pca2₁)": {"mean_static_permittivity": {"r²SCAN+rVV10": 26.6, "r²SCAN": 28.2, "PBEsol": 28.2, "LDA": 25.8, "HSE06": 28.3}, "static_permittivity_11_22_33": {"r²SCAN+rVV10": [23.5, 28.9, 27.3], "r²SCAN": [24.3, 31.2, 29.0], "PBEsol": [24.9, 31.3, 28.3], "LDA": [23.2, 28.4, 25.7], "HSE06": [23.8, 31.6, 29.4]}, "mean_optical_permittivity": {"r²SCAN+rVV10": 5.1, "r²SCAN": 5.06, "PBEsol": 5.57, "LDA": 5.59, "HSE06": 4.69}, "e33_C_per_m2": {"r²SCAN+rVV10": -1.48, "r²SCAN": -1.61, "PBEsol": -1.52, "LDA": -1.51, "HSE06": -2.07}, "e31_C_per_m2": {"r²SCAN+rVV10": -2.33, "r²SCAN": -2.97, "PBEsol": -2.29, "LDA": -1.69, "HSE06": -3.66}, "e32_C_per_m2": {"r²SCAN+rVV10": -2.28, "r²SCAN": -2.46, "PBEsol": -2.23, "LDA": -2.01, "HSE06": -2.69}, "e15_C_per_m2": {"r²SCAN+rVV10": -0.34, "r²SCAN": -0.43, "PBEsol": -0.33, "LDA": -0.22, "HSE06": -0.51}, "e24_C_per_m2": {"r²SCAN+rVV10": 0.64, "r²SCAN": 0.6, "PBEsol": 0.67, "LDA": 0.69, "HSE06": 0.38}, "d33_pm_per_V": {"r²SCAN+rVV10": -1.5, "r²SCAN": -1.6, "PBEsol": -1.8, "LDA": -2.2, "HSE06": -3.7}, "d31_pm_per_V": {"r²SCAN+rVV10": -5.2, "r²SCAN": -9.0, "PBEsol": -5.3, "LDA": -2.4, "HSE06": -14.7}, "d32_pm_per_V": {"r²SCAN+rVV10": -4.4, "r²SCAN": -4.3, "PBEsol": -4.4, "LDA": -4.0, "HSE06": -3.9}, "d15_pm_per_V": {"r²SCAN+rVV10": -4.3, "r²SCAN": -6.3, "PBEsol": -4.5, "LDA": -2.6, "HSE06": -9.0}, "d24_pm_per_V": {"r²SCAN+rVV10": 7.6, "r²SCAN": 7.3, "PBEsol": 8.5, "LDA": 8.2, "HSE06": 4.5}, "d33f_pm_per_V": {"r²SCAN+rVV10": -4.53, "r²SCAN": -5.1, "PBEsol": -4.89, "LDA": -4.53, "HSE06": -6.9}, "C11_C22_C33_GPa": {"r²SCAN+rVV10": [317, 338, 329], "r²SCAN": [271, 330, 317], "PBEsol": [304, 324, 313], "LDA": [355, 347, 335], "HSE06": [222, 328, 303]}, "C23_C13_C12_GPa": {"r²SCAN+rVV10": [116, 94, 124], "r²SCAN": [107, 74, 101], "PBEsol": [109, 91, 120], "LDA": [125, 115, 149], "HSE06": [94, 42, 76]}, "C44_C55_C66_GPa": {"r²SCAN+rVV10": [84, 78, 107], "r²SCAN": [82, 68, 99], "PBEsol": [79, 73, 100], "LDA": [84, 85, 112], "HSE06": [83, 58, 96]}, "Hill_bulk_and_shear_moduli_GPa": {"r²SCAN+rVV10": [183, 96], "r²SCAN": [163, 91], "PBEsol": [175, 91], "LDA": [201, 98], "HSE06": [138, 87]}, "gap_eV": {"r²SCAN+rVV10": 2.91, "r²SCAN": 2.96, "PBEsol": 2.55, "LDA": 2.46, "HSE06": 4.15}, "lattice_constants_A": {"r²SCAN+rVV10": [5.289, 5.078, 5.087], "r²SCAN": [5.311, 5.093, 5.106], "PBEsol": [5.28, 5.074, 5.081], "LDA": [5.23, 5.034, 5.035], "HSE06": [5.309, 5.086, 5.102]}, "what_explains_them_in_r²SCAN+rVV10": {"volume_per_cation_site_A3": 34.16, "density_g_per_cm3": 7.863, "by_element": {"Nb": {"coordination": 6.3, "bond_A": 2.04, "bader_charge_e": 2.87, "mean_born_charge_e": 6.18, "shift_against_O_pm_per_MV_per_cm": 0.96, "shift_against_O_pm_per_percent_of_strain": -1.07}, "Hf": {"coordination": 6.6, "bond_A": 2.132, "bader_charge_e": 2.72, "mean_born_charge_e": 5.33, "shift_against_O_pm_per_MV_per_cm": 0.82, "shift_against_O_pm_per_percent_of_strain": -1.07}, "Zr": {"coordination": 6.6, "bond_A": 2.145, "bader_charge_e": 2.68, "mean_born_charge_e": 5.37, "shift_against_O_pm_per_MV_per_cm": 0.95, "shift_against_O_pm_per_percent_of_strain": -0.91}, "Ba": {"coordination": 6.8, "bond_A": 2.511, "bader_charge_e": 1.53, "mean_born_charge_e": 2.89, "shift_against_O_pm_per_MV_per_cm": 0.94, "shift_against_O_pm_per_percent_of_strain": -2.56}, "O": {"coordination": 3.2, "bond_A": 2.123, "bader_charge_e": -1.33, "mean_born_charge_e": -2.65}}, "largest_shear_stress_that_the_held_shape_leaves_GPa": 0.8, "anions'_mean_polar_shift_A": 0.301, "effective_polar_frequency_per_cm": 286, "ions'_part_of_the_permittivity_33": {"linear": 22.3, "between fields of ±1 MV/cm": 22.3}, "with_the_ions_clamped": {"e33_C_per_m2": 0.63, "C33_GPa": 412}, "ions'_part_of_e33_C_per_m2": {"linear": -2.11, "between strains of ±0.5%": -2.11}}}, "tetragonal (P4₂/nmc)": {"mean_static_permittivity": {"r²SCAN+rVV10": 39.2, "r²SCAN": 35.2, "PBEsol": 36.6, "LDA": 32.3, "HSE06": 27.5}, "static_permittivity's_principal_values": {"r²SCAN+rVV10": [19.5, 38.9, 59.2], "r²SCAN": [18.5, 36.1, 51.0], "PBEsol": [20.9, 37.9, 51.0], "LDA": [20.2, 34.7, 42.1], "HSE06": [17.8, 25.1, 39.6]}, "mean_optical_permittivity": {"r²SCAN+rVV10": 4.95, "r²SCAN": 4.85, "PBEsol": 5.4, "LDA": 5.42, "HSE06": 4.45}, "gap_eV": {"r²SCAN+rVV10": 3.33, "r²SCAN": 3.43, "PBEsol": 2.95, "LDA": 2.87, "HSE06": 4.74}, "lattice_constants_A": {"r²SCAN+rVV10": [5.313, 5.12, 5.124], "r²SCAN": [5.403, 5.11, 5.164], "PBEsol": [5.296, 5.118, 5.117], "LDA": [5.232, 5.079, 5.079], "HSE06": [5.447, 5.09, 5.2]}, "share_of_Hf_and_Zr_with_eight_bonds_of_those_that_vacancies_allow": {"r²SCAN+rVV10": 0.35, "r²SCAN": 0.12, "PBEsol": 0.35, "LDA": 0.35, "HSE06": 0.04}, "no_value": {"r²SCAN+rVV10": "It's unstable against some strain, so nothing that rests on its stiffness is given."}, "what_explains_them_in_r²SCAN+rVV10": {"volume_per_cation_site_A3": 34.85, "density_g_per_cm3": 7.708, "by_element": {"Nb": {"coordination": 5.2, "bond_A": 1.964, "bader_charge_e": 2.85, "mean_born_charge_e": 6.1, "shift_against_O_pm_per_MV_per_cm": 1.09}, "Hf": {"coordination": 6.5, "bond_A": 2.13, "bader_charge_e": 2.73, "mean_born_charge_e": 5.32, "shift_against_O_pm_per_MV_per_cm": 1.6}, "Zr": {"coordination": 6.2, "bond_A": 2.139, "bader_charge_e": 2.69, "mean_born_charge_e": 5.38, "shift_against_O_pm_per_MV_per_cm": 1.6}, "Ba": {"coordination": 7.8, "bond_A": 2.549, "bader_charge_e": 1.56, "mean_born_charge_e": 2.92, "shift_against_O_pm_per_MV_per_cm": 1.77}, "O": {"coordination": 3.0, "bond_A": 2.109, "bader_charge_e": -1.33, "mean_born_charge_e": -2.65}}, "largest_shear_stress_that_the_held_shape_leaves_GPa": 1.3, "anions'_mean_tetragonal_shift_along_a_b_c_A": [0.34, 0.06, 0.02], "effective_polar_frequency_per_cm": 224, "ions'_part_of_the_permittivity_33": {"linear": 36.6, "between fields of ±1 MV/cm": 36.7}}}, "monoclinic (P2₁/c)": {"mean_static_permittivity": {"r²SCAN+rVV10": 22.1, "r²SCAN": 22.6, "PBEsol": 23.0, "LDA": 22.0, "HSE06": 22.0}, "static_permittivity's_principal_values": {"r²SCAN+rVV10": [17.2, 23.0, 26.1], "r²SCAN": [17.5, 23.4, 27.0], "PBEsol": [18.1, 25.1, 25.8], "LDA": [17.2, 23.7, 25.1], "HSE06": [17.2, 22.6, 26.3]}, "mean_optical_permittivity": {"r²SCAN+rVV10": 4.83, "r²SCAN": 4.8, "PBEsol": 5.34, "LDA": 5.37, "HSE06": 4.47}, "Hill_bulk_and_shear_moduli_GPa": {"r²SCAN+rVV10": [186, 74]}, "gap_eV": {"r²SCAN+rVV10": 3.21, "r²SCAN": 3.23, "PBEsol": 2.61, "LDA": 2.67, "HSE06": 4.42}, "lattice_constants_A": {"r²SCAN+rVV10": [5.423, 5.194, 5.151], "r²SCAN": [5.442, 5.208, 5.165], "PBEsol": [5.31, 5.163, 5.208], "LDA": [5.239, 5.109, 5.182], "HSE06": [5.429, 5.203, 5.159]}, "what_explains_them_in_r²SCAN+rVV10": {"angles_deg": [90.0, 90.0, 98.2], "volume_per_cation_site_A3": 35.9, "density_g_per_cm3": 7.483, "by_element": {"Nb": {"coordination": 5.8, "bond_A": 2.006, "bader_charge_e": 2.86, "mean_born_charge_e": 6.22, "shift_against_O_pm_per_MV_per_cm": 0.67}, "Hf": {"coordination": 6.3, "bond_A": 2.114, "bader_charge_e": 2.72, "mean_born_charge_e": 5.25, "shift_against_O_pm_per_MV_per_cm": 0.71}, "Zr": {"coordination": 6.3, "bond_A": 2.131, "bader_charge_e": 2.68, "mean_born_charge_e": 5.34, "shift_against_O_pm_per_MV_per_cm": 0.81}, "Ba": {"coordination": 7.2, "bond_A": 2.529, "bader_charge_e": 1.56, "mean_born_charge_e": 2.88, "shift_against_O_pm_per_MV_per_cm": 0.95}, "O": {"coordination": 3.0, "bond_A": 2.11, "bader_charge_e": -1.33, "mean_born_charge_e": -2.63}}, "largest_shear_stress_that_the_held_shape_leaves_GPa": 1.7, "effective_polar_frequency_per_cm": 314, "ions'_part_of_the_permittivity_33": {"linear": 18.7, "between fields of ±1 MV/cm": 18.7}}}}, "changes": {"from": "Hf0.5Zr0.5O2, stress-free", "the polar phase's mean static permittivity": {"r²SCAN+rVV10": 3.7, "r²SCAN": 4.6, "PBEsol": 4.0, "LDA": 3.1, "HSE06": 5.6, "methods_agree_on_the_sign": "yes"}, "the polar phase's e33, in C/m²": {"r²SCAN+rVV10": 0.04, "r²SCAN": -0.24, "PBEsol": -0.08, "LDA": 0.1, "HSE06": -0.72, "methods_agree_on_the_sign": "no"}, "the polar phase's d33 with its plane clamped, in pm/V": {"r²SCAN+rVV10": -0.65, "r²SCAN": -1.62, "PBEsol": -1.07, "LDA": -0.37, "HSE06": -3.58, "methods_agree_on_the_sign": "yes"}, "the tetragonal phase's mean static permittivity": {"r²SCAN+rVV10": -21.0, "r²SCAN": -42.1, "PBEsol": -26.8, "LDA": -13.9, "HSE06": -35.4, "methods_agree_on_the_sign": "yes"}, "the monoclinic phase's mean static permittivity": {"r²SCAN+rVV10": 3.6, "r²SCAN": 3.8, "PBEsol": 3.6, "LDA": 3.5, "HSE06": 3.9, "methods_agree_on_the_sign": "yes"}}, "r²SCAN+rVV10_structure_of_the_polar_phase": {"cell_A": [[10.579, 0.0, 0.0], [0.0, 10.157, 0.0], [0.0, 0.0, 10.175]], "fractional_positions": {"Nb": "0.9887 0.9902 0.9963; 0.4802 0.4890 0.4980; 0.5227 0.2563 0.2500; 0.2690 0.4808 0.7613", "Hf": "0.9840 0.9943 0.5008; 0.0220 0.7588 0.2499; 0.9839 0.4939 0.4972; 0.0147 0.2623 0.7516; 0.7356 0.7635 0.4893; 0.7366 0.2572 0.5015; 0.5188 0.7572 0.2448; 0.4842 0.4796 0.0067; 0.5138 0.2526 0.7445; 0.2663 0.9926 0.2507; 0.2373 0.7593 0.0045; 0.2346 0.7630 0.5004; 0.2307 0.2516 0.0041", "Zr": "0.0135 0.7606 0.7460; 0.9890 0.4932 0.0031; 0.0127 0.2606 0.2539; 0.7623 0.9843 0.7500; 0.7669 0.9925 0.2467; 0.7397 0.7665 0.9966; 0.7700 0.4953 0.2460; 0.7413 0.2556 0.9930; 0.4825 0.9933 0.0015; 0.4877 0.9895 0.5009; 0.2615 0.9997 0.7460; 0.2665 0.4932 0.2506; 0.2329 0.2604 0.5017", "Ba": "0.7500 0.5050 0.7551; 0.5002 0.7481 0.7571", "O": "0.8792 0.8730 0.8840; 0.8847 0.8566 0.6220; 0.8693 0.8563 0.3699; 0.8970 0.8647 0.1230; 0.9654 0.5976 0.8317; 0.8275 0.5992 0.5324; 0.9457 0.5859 0.3041; 0.8195 0.5895 0.0602; 0.8878 0.3422 0.8861; 0.8927 0.3500 0.6152; 0.8639 0.3578 0.3735; 0.8858 0.3555 0.1278; 0.9410 0.0884 0.8259; 0.8213 0.0915 0.5650; 0.9340 0.0919 0.3212; 0.8191 0.0845 0.0653; 0.6280 0.9335 0.8907; 0.6374 0.8996 0.6106; 0.6153 0.8949 0.3683; 0.6332 0.8910 0.1285; 0.7254 0.7270 0.8111; 0.5759 0.6398 0.5306; 0.6907 0.6687 0.2986; 0.5657 0.6564 0.0513; 0.5973 0.3621 0.8912; 0.6097 0.3876 0.6023; 0.6089 0.3911 0.3653; 0.6386 0.3914 0.1258; 0.6950 0.1694 0.8019; 0.5712 0.1551 0.5673; 0.6851 0.1638 0.3187; 0.5698 0.1583 0.0877; 0.3449 0.8816 0.8879; 0.3662 0.8707 0.6101; 0.3698 0.8592 0.3678; 0.3840 0.8506 0.1242; 0.4373 0.5343 0.8154; 0.3284 0.5901 0.5693; 0.4384 0.5851 0.3170; 0.3187 0.5845 0.0687; 0.3530 0.3378 0.8789; 0.3776 0.3602 0.6278; 0.3697 0.3583 0.3784; 0.3915 0.3476 0.1340; 0.4348 0.0921 0.8195; 0.3242 0.1041 0.5734; 0.4378 0.1041 0.3169; 0.3161 0.0930 0.0785; 0.1102 0.8863 0.8810; 0.1295 0.8973 0.6259; 0.1193 0.8947 0.3761; 0.1369 0.8999 0.1244; 0.2133 0.6533 0.8149; 0.0750 0.6595 0.5684; 0.1909 0.6632 0.3194; 0.0758 0.6619 0.0751; 0.1268 0.3996 0.8744; 0.1398 0.3978 0.6309; 0.1167 0.3950 0.3762; 0.1376 0.3865 0.1263; 0.1776 0.1585 0.8273; 0.0717 0.1572 0.5738; 0.1841 0.1589 0.3199; 0.0598 0.1516 0.0670"}}, "notes_on_the_results": {"doubts": ["In every method the tetragonal cell has distorted with the cell's own period, and only 4 to 35% of the Hf and Zr that could have eight bonds keep them. That can halve its permittivity.", "In r²SCAN+rVV10 the tetragonal cell would deform if it were wholly free, so its permittivity is only that of a held cell. The other methods weren't tested for that.", "In r²SCAN+rVV10, r²SCAN and HSE06 the monoclinic cell lies 26 to 28% of the way from the pure phase to the tetragonal phase, so its permittivity can be far from an undistorted one's."]}, "run_times": ["one phase's search with PET-MAD, and its r²SCAN+rVV10 relaxations in our DFT code, 6 runs (96 atoms): 215 to 1,332 s each on 8 vCPUs (AMD EPYC, Intel Xeon).", "r²SCAN+rVV10 relaxations and responses to fields and strains, for 3 phases, in our DFT code (96 atoms): 4,130 s on 16 vCPUs (AMD EPYC).", "the phases relaxed again in r²SCAN, in our DFT code, with steps from PET-MAD (96 atoms): 315 s on 8 vCPUs (Intel Xeon).", "r²SCAN relaxations and responses to fields and strains, for 3 phases, in our DFT code (96 atoms): 2,552 s on 16 vCPUs (Intel Xeon 6975P-C).", "the phases relaxed again in PBEsol, in our DFT code, with steps from PET-MAD (96 atoms): 256 s on 8 vCPUs (Intel Xeon).", "PBEsol relaxations and responses to fields and strains, for 3 phases, in our DFT code (96 atoms): 3,385 s on 16 vCPUs (Intel Xeon).", "the phases relaxed again in LDA, in our DFT code, with steps from PET-MAD (96 atoms): 567 s on 8 vCPUs (Intel Xeon).", "LDA relaxations and responses to fields and strains, for 3 phases, in our DFT code (96 atoms): 1,304 s on 16 vCPUs (AMD EPYC).", "HSE06 relaxations and responses to fields and strains, for 3 phases, in our DFT code (96 atoms): 524 s on one H100."]}